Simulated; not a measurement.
{"formula": "TbYCF2", "space_group": "P3m1", "property": "orbital make-up of the electronic states", "method": {"name": "r²SCAN, with Löwdin's projections of the states", "program": "our DFT code", "known_error": "In our tests on 61 crystals, our DFT code and VASP agreed within 0.05 eV on a centre and 1 point on a share nine times in ten, but another choice of orbitals often changes a share by 10 to 60% of itself, and typically moves a centre by 0.1 eV, or by 0.3 for an early metal's d and 0.7 for a metal's p."}, "notes": ["Our DFT code projects the states on free atoms' orbitals, made orthogonal by Löwdin's method, and our own script averages over energy, so counts and shares are approximate.", "A shell's centre is the mean energy of the middle 80% of its filled states, over all its element's atoms, and its marks are the means around their 10% and 90% points. Its count includes its share of the bonds, so a formally empty shell has one too.", "What a shell has below the lowest energy that is counted, as in the 2s bands of N, O and F, is left out, so its count can be short.", "Energies are from the valence-band top, and states are counted down to −12 eV. A shell may have gaps between its marks, so its centre is a mean and needn't be a level. Weight in a distant band can pull a mark far out, and the centre too.", "The shares of the highest filled and the lowest empty state are means over any states that are degenerate with them. Those within 0.3 eV can differ, since a flatter band nearby can outweigh that state.", "The rest of the states lies in shells that aren't named, such as most elements' outer s, or in no orbital, as between the atoms. Most metals' empty p shells aren't projected on, so their neighbours' counts and shares take in part of that weight.", "The d shells of Tb and Y are wide enough to take in part of the neighbours' states, so their weight in the filled states can be too high.", "The remaining notes are on the crystal's structure and ground state.", "Tb is calculated as trivalent, with its 4f electrons held in the core, so their moment and levels are left out. Its PAW file is pslibrary's, regenerated with an added f projector that was set by agreement with VASP.", "Tb's filled 4f level can really lie above the anions' bands, and narrow the gap greatly.", "The gap in r²SCAN is typically 20 to 30% too narrow, by our tests."], "structure": {"cell": {"a": 3.674, "c": 6.324}, "sites": [["Tb", "1a", 0, 0, 0], ["Y", "1b", "1/3", "2/3", 0.4298], ["C", "1c", "2/3", "1/3", 0.2152], ["F", "1a", 0, 0, 0.6014], ["F", "1b", "1/3", "2/3", 0.8256]], "relaxed_in": "r²SCAN", "starting_structure": "a calculated one from the Open Quantum Materials Database"}, "values": {"filled_shells": {"Tb 5d": {"electrons_per_atom": 1.6, "centre_eV": -2.93, "lower_mark_eV": -8.1, "upper_mark_eV": -0.3}, "Y 4d": {"electrons_per_atom": 1.5, "centre_eV": -2.89, "lower_mark_eV": -8.1, "upper_mark_eV": -0.2}, "C 2p": {"electrons_per_atom": 3.5, "centre_eV": -0.66, "lower_mark_eV": -1.3, "upper_mark_eV": -0.2}, "F 2p": {"electrons_per_atom": 5.6, "centre_eV": -6.69, "lower_mark_eV": -7.5, "upper_mark_eV": -6.0}}, "shares_within_0.3_eV_of_the_valence_band_top_percent": {"C 2p": 60, "Tb 5d": 18, "Y 4d": 18, "F 2p": 2, "the rest": 2}, "shares_within_0.3_eV_of_the_conduction_band_bottom_percent": {"Y 4d": 46, "Tb 5d": 45, "F 2p": 5, "C 2p": 2, "the rest": 2}, "shares_of_the_highest_filled_state_percent": {"C 2p": 61, "Tb 5d": 16, "Y 4d": 16, "F 2p": 5, "the rest": 2}, "shares_of_the_lowest_empty_state_percent": {"Y 4d": 47, "Tb 5d": 46, "F 2p": 5, "the rest": 2}}, "ground_state": {"method": "r²SCAN", "program": "our DFT code", "energy_above_hull_meV_per_atom": 0, "magnetic_order_without_4f_moments": "none"}, "run_times": {"this_property": ["Our DFT code, r²SCAN single point with density of states (5 atoms, 256 k-points, 2,601-point k-mesh for the density of states): 38 s on 4 vCPUs (Intel Xeon)."]}}